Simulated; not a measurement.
{"formula": "Ba3BiO3Cl3", "space_group": "Pnma", "property": "dielectric response", "method": {"name": "r²SCAN perturbation theory for the field, and r²SCAN+rVV10 finite displacements for the vibrations, at 0 K", "program": "dft", "known_error": "In our tests of r²SCAN on salts of Pb or Bi, without spin–orbit coupling, the static permittivity was typically 17% from the measured one and up to 68% (12 crystals), and no electronic permittivity under 10 was compared with a measurement."}, "notes": ["The indices and the reflectance, at normal incidence, hold well below the gap and above the vibrations, and the polarisability is by Clausius and Mossotti's relation. A single permittivity is a mean over directions, and the single index and the reflectance follow from the mean electronic permittivity. The principal indices are listed lowest first, and the birefringence is their spread.", "Tensors have x along a and y in the plane of a and b, and a Born tensor is that of the atom at its site's listed position, with a row for each direction of the field. An element's sites are numbered in the structure's order.", "The listed frequencies are harmonic, at Γ and transverse, with each degenerate set given once. Stability away from Γ wasn't calculated.", "The remaining notes are on the crystal's structure and ground state.", "Without spin–orbit coupling, a wide gap in r²SCAN+rVV10 of an oxide of Bi is typically within about 10% of the measured edge of absorption.", "With spin–orbit coupling a gap in r²SCAN+rVV10 is usually too narrow, so it needn't be nearer the real one than the gap without."], "caution": "The crystal's structure or ground state is in some doubt; see the notes after the results.", "structure": {"cell": {"a": 7.008, "b": 12.008, "c": 11.963}, "sites": [["Ba", "4c", 0.1479, 0.25, 0.0244], ["Ba", "8d", 0.1714, 0.0685, 0.3884], ["Bi", "4c", 0.0962, 0.25, 0.6309], ["O", "4c", 0.2839, 0.25, 0.4985], ["O", "8d", 0.0712, 0.6277, 0.4444], ["Cl", "4c", 0.4143, 0.25, 0.234], ["Cl", "8d", 0.1135, 0.5061, 0.135]], "relaxed_in": "r²SCAN+rVV10", "starting_structure": "a measured one from the Crystallography Open Database"}, "values": {"static_permittivity": 9.18, "electronic_permittivity": 3.33, "ionic_permittivity": 5.85, "refractive_index": 1.82, "principal_refractive_indices": [1.8, 1.832, 1.842], "birefringence": 0.042, "reflectance_below_the_gap": 0.085, "electronic_polarisability_Å3_per_formula_unit": 26.3, "static_permittivity_tensor": [[9.9, 0, 0], [0, 10.7, 0], [0, 0, 6.99]], "electronic_permittivity_tensor": [[3.36, 0, 0], [0, 3.39, 0], [0, 0, 3.24]], "born_charges_e": [{"site": "Ba1", "mean": 2.71, "tensor": [[3.63, 0, -0.26], [0, 2.27, 0], [-0.08, 0, 2.21]]}, {"site": "Ba2", "mean": 2.66, "tensor": [[2.31, 0.12, -0.14], [0.1, 3.11, 0.03], [-0.07, 0.08, 2.58]]}, {"site": "Bi", "mean": 2.57, "tensor": [[2.68, 0, -0.12], [0, 3.08, 0], [-0.11, 0, 1.95]]}, {"site": "O1", "mean": -2.18, "tensor": [[-2.6, 0, 0.89], [0, -1.93, 0], [0.47, 0, -2.01]]}, {"site": "O2", "mean": -2.19, "tensor": [[-2.17, 0.42, -0.36], [0.56, -2.84, 0.4], [-0.08, 0.05, -1.57]]}, {"site": "Cl1", "mean": -1.33, "tensor": [[-1.29, 0, 0], [0, -1.27, 0], [0.02, 0, -1.42]]}, {"site": "Cl2", "mean": -1.36, "tensor": [[-1.35, -0.14, 0.03], [-0.12, -1.34, 0.05], [0.04, 0.08, -1.38]]}], "infrared_active_frequencies_cm-1": [34, 49, 58, 66, 68, 69, 81, 82, 85, 95, 96, 97, 100, 107, 113, 117, 120, 124, 128, 140, 140, 141, 143, 147, 148, 163, 166, 172, 179, 199, 206, 217, 220, 264, 332, 335, 348, 359, 373, 501, 529, 536, 600, 616], "permittivity_that_each_adds": [0.01, 0.12, 0.07, 0.01, 0.0, 0.02, 0.01, 0.05, 0.84, 0.01, 0.58, 0.01, 0.03, 0.34, 0.06, 0.18, 0.03, 0.0, 0.09, 0.12, 0.2, 0.09, 0.58, 0.35, 0.21, 0.12, 0.01, 0.04, 0.21, 0.0, 0.0, 0.02, 0.31, 0.3, 0.15, 0.11, 0.03, 0.04, 0.12, 0.2, 0.01, 0.13, 0.04, 0.0], "other_optical_frequencies_cm-1": [24, 41, 42, 53, 55, 56, 58, 58, 60, 64, 67, 67, 68, 69, 77, 79, 82, 82, 93, 93, 93, 93, 98, 98, 103, 110, 115, 119, 120, 121, 121, 125, 126, 126, 127, 127, 131, 135, 139, 151, 152, 153, 154, 154, 164, 165, 169, 170, 172, 190, 202, 206, 212, 212, 224, 227, 258, 258, 262, 318, 324, 333, 336, 345, 359, 361, 500, 519, 519, 522, 537, 604, 613], "highest_polar_longitudinal_frequency_cm-1": 616}, "ground_state": {"method": "r²SCAN+rVV10", "program": "dft", "energy_above_hull_meV_per_atom": 0, "magnetic_order": "none"}, "notes_on_the_results": {"notes": ["Of the 5.85 that the ions add to the mean permittivity, 0.84 comes from the vibration at 85 cm⁻¹ (kinetic energy 71% Cl and 20% Ba), 0.58 from that at 143 cm⁻¹ (55% Ba, 30% Cl and 13% Bi) and 0.58 from that at 96 cm⁻¹ (71% Cl and 27% Ba). The lowest vibration that adds 0.1 or more is at 49 cm⁻¹ (58% Ba, 19% Bi and 19% Cl), and adds 0.12. The polar vibrations' mean frequency, weighted by what each adds and taken over inverse squares, is 116 cm⁻¹.", "The lowest optical vibration's kinetic energy is 45% Ba and 40% Bi, and the highest one's 95% O.", "The structure's symmetry forbids piezoelectricity.", "The remaining notes are on the crystal's structure and ground state.", "The ground state's band edges weren't searched for again with spin–orbit coupling, so its gap with that may be too wide."]}, "run_times": {"this_property": ["r²SCAN+rVV10 finite-difference Γ-point phonons with their ground state (40 atoms, 12 k-points): 8.9 min on 16 vCPUs (Intel Xeon).", "r²SCAN DFPT permittivity and Born charges with their ground state (40 atoms, 12 k-points, further k-points of its own for the field's response): 66 s on 16 vCPUs (AMD EPYC).", "Together these used 2.7 vCPU-hours."]}}